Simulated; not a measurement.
{"formula": "YZn2Ga2", "space_group": "I4/mmm", "property": "relaxed structure and formation energy", "method": {"name": "r²SCAN", "program": "dft", "known_error": "On alloys and other crystals with few anions or none in our tests, it missed measured formation enthalpies by 0.05 eV per atom and volumes by 1.5% on average. Its competing phases and elements may have used any of our builds. Put on one zero, their energies agreed within 0.13 meV per atom in nine of ten, but about one magnetic run in fifty ended in another state."}, "notes": ["A learned potential took the relaxation's first steps, and DFT finished it. No distortion of lower symmetry was looked for, except any that an order of spins or orbitals brings, so the crystal may be unstable against one.", "The hull is built from a list of measured and predicted phases of these elements, in the same method. Most of those were relaxed by a learned potential and then loosely by DFT, which in a few left the potential's cell as it was.", "In our tests the cohesive energies of 22 transition metals missed by 0.4 eV per atom on average, and a compound carries its elements' errors in proportion.", "The states at the Fermi level are averaged over about 0.1 eV.", "The formation energy is relative to hcp Y (ferromagnetic in r²SCAN, unlike the real metal; the moments lower that metal by about 40 meV per Y atom), hcp Zn and α-Ga.", "Our list of phases has no other structure of this formula, so none was compared."], "structure": {"cell": {"a": 4.089, "c": 10.713}, "sites": [["Y", "2a", 0, 0, 0], ["Zn", "4d", 0, 0.5, 0.25], ["Ga", "4e", 0, 0, 0.3871]], "relaxed_in": "r²SCAN", "before_relaxation": {"source": "a calculated one from the Alexandria database", "space_group": "I4/mmm", "cell": {"a": 4.118, "c": 10.866}, "sites": [["Y", "2a", 0, 0, 0], ["Zn", "4d", 0, 0.5, 0.25], ["Ga", "4e", 0, 0, 0.3879]]}}, "values": {"formation_energy_eV_per_atom": -0.524, "energy_above_hull_meV_per_atom": 0, "cohesive_energy_eV_per_atom": 3.07, "band_gap_eV": 0.0, "states_at_fermi_level_per_eV_per_atom": 0.21, "unenhanced_sommerfeld_coefficient_mJ_per_K2_per_mol_of_atoms": 0.48, "density_g_per_cm3": 6.66, "volume_Å3_per_atom": 17.91, "magnetic_order": "none", "dimensions_of_bonding": 3, "is_polar": false, "nearest_neighbours_Å": {"Ga–Ga": 2.42, "Zn–Ga": 2.52, "Y–Ga": 3.13}, "neighbours": {"Y": "8 Ga at 3.13 Å and 8 Zn at 3.37 Å", "Zn": "4 Ga at 2.52 Å, 4 Zn at 2.89 Å and 4 Y at 3.37 Å [distorted cuboctahedron]", "Ga": "1 Ga at 2.42 Å, 4 Zn at 2.52 Å and 4 Y at 3.13 Å"}, "lowest_mixture_of_other_formulas": [{"formula": "Y2Zn5Ga3", "space_group": "Ibam", "share_of_atoms": 0.8, "formation_energy_eV_per_atom": -0.49, "structure_is_from": "Alexandria"}, {"formula": "YGa6", "space_group": "P4/nbm", "share_of_atoms": 0.112, "formation_energy_eV_per_atom": -0.345, "structure_is_from": "the Materials Project"}, {"formula": "Y3Ga8", "space_group": "C2/m", "share_of_atoms": 0.088, "formation_energy_eV_per_atom": -0.64, "structure_is_by_analogy": true}], "energy_above_that_mixture_meV_per_atom": -37}, "notes_on_the_results": {"notes": ["The relaxed crystal is itself among the listed phases, one built by analogy with a form of SmZn₂Ga₂.", "No lower state came from starting with parallel spins."]}, "run_times": {"relaxation_and_ground_state": ["The learned potential PET-MAD, first guess at the structure, which DFT may not use (5 atoms): 8 s on 4 vCPUs (AMD EPYC).", "r²SCAN single point, 5 runs (5 atoms): from 4 s (400 k-points, light settings) to 9 s (128 k-points, spin-polarised) on 4 vCPUs (Intel Xeon), summing to 32 s.", "r²SCAN relaxation (5 atoms, 512 k-points, 5 steps): 19 s on 4 vCPUs (Intel Xeon).", "r²SCAN single point with band energies (5 atoms, 512 k-points, bands at 210 k-points): 16 s on 4 vCPUs (Intel Xeon).", "Together these used 5.0 vCPU-minutes."]}}